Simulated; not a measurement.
{"formula": "Tl3Mg2CoF9", "space_group": "P-3m1", "property": "orbital make-up of the electronic states", "method": {"name": "r²SCAN+U (U = 2.3 eV on Co), with Löwdin's projections of the states", "program": "our DFT code", "known_error": "In our tests on eleven compounds of Cr to Ni, VASP's U, which acts on other orbitals than our DFT code's, gave the d states 1 to 9 points more of the valence edge, in one made the lowest empty state another band's, and moved the d states' centre up by up to 0.4 eV and the anion's p down by up to 0.6 in the five where those were compared, while another choice of orbitals often changes a share by 10 to 60% of itself."}, "notes": ["Our DFT code projects the states on free atoms' orbitals, made orthogonal by Löwdin's method, and our own script averages over energy, so counts and shares are approximate.", "A shell's centre is the mean energy of the middle 80% of its filled states, over all its element's atoms, and its marks are the means around their 10% and 90% points. Its count includes its share of the bonds, so a formally empty shell has one too.", "What a shell has below the lowest energy that is counted, as in the 2s bands of N, O and F, is left out, so its count can be short.", "Energies are from the valence-band top, and states are counted down to −12 eV, or −17 for Tl 6s. A shell may have gaps between its marks, so its centre is a mean and needn't be a level. Weight in a distant band can pull a mark far out, and the centre too.", "The U lowers the filled states of the shell that it acts on and raises the empty ones, so these figures depend on its size.", "The shares of the highest filled and the lowest empty state are means over any states that are degenerate with them. Those within 0.3 eV can differ, since a flatter band nearby can outweigh that state.", "The rest of the states lies in shells that aren't named, such as most elements' outer s, or in no orbital, as between the atoms. Most metals' empty p shells aren't projected on, so their neighbours' counts and shares take in part of that weight.", "These states are calculated without spin–orbit coupling, which would split Tl 6p.", "The remaining notes are on the crystal's structure and ground state.", "In our tests on five chlorides and bromides, the gap in r²SCAN with a U was up to 1.5 eV too narrow. We have tested no fluoride, whose gap may be several eV too narrow.", "r²SCAN+U can choose the wrong magnetic order, or give one to a crystal that really has none."], "caution": "The crystal's structure or ground state is in some doubt; see the notes after the results.", "structure": {"cell": {"a": 5.798, "c": 7.095}, "sites": [["Tl", "1a", 0, 0, 0], ["Tl", "2d", "1/3", "2/3", 0.3366], ["Mg", "2d", "1/3", "2/3", 0.8375], ["Co", "1b", 0, 0, 0.5], ["F", "3e", 0.5, 0, 0], ["F", "6i", 0.1693, 0.8307, 0.6694]], "relaxed_in": "r²SCAN+U (U = 2.3 eV on Co)", "starting_structure": "a calculated one from the Alexandria database"}, "values": {"filled_shells": {"Tl 6s": {"electrons_per_atom": 1.9, "centre_eV": -1.99, "lower_mark_eV": -5.1, "upper_mark_eV": -0.2}, "Tl 6p": {"electrons_per_atom": 0.5, "centre_eV": -3.72, "lower_mark_eV": -4.8, "upper_mark_eV": -1.8}, "Co 3d": {"electrons_per_atom": 7.1, "centre_eV": -2.24, "lower_mark_eV": -5.2, "upper_mark_eV": -0.1}, "F 2p": {"electrons_per_atom": 5.7, "centre_eV": -3.38, "lower_mark_eV": -5.0, "upper_mark_eV": -1.9}}, "shares_within_0.3_eV_of_the_valence_band_top_percent": {"Co 3d": 41, "Tl 6s": 30, "F 2p": 28, "the rest": 1}, "shares_within_0.3_eV_of_the_conduction_band_bottom_percent": {"Co 3d": 96, "F 2p": 3, "Tl 6p": 1, "the rest": 1}, "shares_of_the_highest_filled_state_percent": {"Tl 6s": 34, "Co 3d": 33, "F 2p": 32, "the rest": 1}, "shares_of_the_lowest_empty_state_percent": {"Co 3d": 95, "F 2p": 3, "Tl 6p": 1, "the rest": 1}}, "ground_state": {"method": "r²SCAN+U", "program": "our DFT code", "energy_above_hull_meV_per_atom": 1, "magnetic_order": "antiferromagnetic", "kind_of_order_is_decided_in_this_method": false}, "notes_on_the_results": {"notes": ["The remaining notes are on the crystal's structure and ground state.", "The magnetic order is undecided, since the lowest states are too close to rank with confidence.", "The gap depends on the order: in r²SCAN+U and on the same k-points, another state, with a net moment of 3.0 μB per formula unit, has a gap that is 0.06 eV narrower.", "The electrons with a U may settle in several states, and this is the lowest that a search found in this cell."]}, "run_times": {"this_property": ["Our DFT code, r²SCAN+U single point with density of states (30 atoms, 5×5×5 k-mesh, 11×11×11 k-mesh for the density of states, spin-polarised): 2.4 min on 16 vCPUs (AMD EPYC)."]}}